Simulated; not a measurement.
{"formula": "Cu3N", "space_group": "Pm-3m", "property": "the electronic and static permittivities, Born charges and optical vibrations at Γ", "method": {"name": "the dielectric response, starting from the crystal as relaxed in r²SCAN+rVV10", "program": "our DFT code", "run_in": "r²SCAN+rVV10", "as_run": ["Our DFT code calculated the response to a field by perturbation theory in r²SCAN, and the vibrations at Γ from displacements in r²SCAN+rVV10, for the relaxed crystal."], "by_quantity": ["birefringence: r²SCAN, of the electrons alone, at long wavelengths; in size", "electronic permittivity: r²SCAN", "refractive index: r²SCAN, of the electrons alone, at long wavelengths"], "in_general": "Perturbation theory gives the electronic permittivity and, except in most magnets, the Born charges. Where it can't take the ground state's functional, another stands in. Harmonic vibrations give the ions' part. Against measurements, r²SCAN's electronic permittivity was typically 5% off (HSE06's 2%), at worst 31% high or 66% low, and the top frequency 3%. Across 120 crystals, r²SCAN's static permittivity was typically 4% off below 20, and 21% above. Our DFT code gives the electrons' response and force constants. A repeat uses VASP. Our own scripts take slopes where runs give only forces or Berry phases, impose symmetry and sum rules, find the modes, and apply Gonze and Lee's formulas.", "caveats": ["In our tests r²SCAN's ε∞ was 7% above measurement in GaAs, but 29% in Cu₂O, whose band edge has d states."]}, "notes": ["Our DFT code calculated the response to a field by perturbation theory in r²SCAN, and the vibrations at Γ from displacements in r²SCAN+rVV10, for the relaxed crystal."], "caution": "Some of these results are doubtful; see the notes after them.", "structure": {"cell": {"a": 3.775}, "sites": [["Cu", "3c", 0, 0.5, 0.5], ["N", "1b", 0.5, 0.5, 0.5]], "relaxed_in": "r²SCAN+rVV10", "starting_structure": "a measured one from the Crystallography Open Database"}, "values": {"electronic_permittivity": "12.88 (in r²SCAN)", "static_permittivity": 13.2, "refractive_index": "3.588 (in r²SCAN)", "birefringence": "0 (in r²SCAN)", "lowest_optical_vibration_at_Γ_in_cm⁻¹": 93, "highest_vibration_at_Γ_without_the_longitudinal_shift_in_cm⁻¹": 680, "highest_vibration_at_Γ_with_the_longitudinal_shift_in_cm⁻¹": 689}, "notes_on_the_results": {"notes": ["Electronic permittivity ε∞, with the ions held: 12.88. Well below the gap and above the vibrations, the mean gives a refractive index of 3.588. In r²SCAN, whose gaps are usually too narrow, the least direct gap is only 0.75 eV, so the index and the figures that follow from it may be too large. In our tests r²SCAN's ε∞ was 7% above measurement in GaAs, but 29% in Cu₂O, whose band edge has d states.", "Born charges in e, as means over directions: Cu +0.47 (principal values −0.04, −0.04 and +1.48), N −1.41.", "Static permittivity, with the ions free and the cell held: 13.2. Of the 0.35 that the ions add to the mean, 0.35 comes from the vibration at 680 cm⁻¹ (kinetic energy 82% N and 18% Cu). The polar vibrations' mean frequency, weighted by what each adds and taken over inverse squares, is 680 cm⁻¹. That leaves out those under 680 cm⁻¹, which together add only 0.01.", "Optical vibrations at Γ, without the longitudinal shift, in cm⁻¹: 93 (×3), 160* (×3), 680* (×3). Those marked * are infrared-active. The lowest one's kinetic energy is 100% Cu, and the highest one's 82% N and 18% Cu. With the field that a long polar wave brings, the highest frequency in any direction is 689 cm⁻¹."], "on_the_method": {"caveats": ["In r²SCAN, whose gaps are usually too narrow, the least direct gap is only 0.75 eV, so the index and the figures that follow from it may be too large."]}}, "run_times": {"this_calculation": ["Our DFT code, r²SCAN+rVV10 finite-difference Γ-point phonons with their ground state (4 atoms, 686 k-points): 6 s on 16 vCPUs (AMD EPYC).", "Our DFT code, r²SCAN DFPT permittivity and Born charges with their ground state (4 atoms, 686 k-points, 2,000-point k-mesh for the density and further k-points of its own for the field's response): 21 s on 4 vCPUs (AMD EPYC).", "Together these used 3.0 vCPU-minutes."]}}